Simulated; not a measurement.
{"material": "amorphous SiO₂/largely crystalline HfO₂ with an oxide layer of 50% Be and 50% In", "family": "dipole layers between amorphous silica and largely crystalline hafnia", "design": {"dopant": "Be", "codopant": "In", "share": 50}, "added_cations_1e14_per_cm2": {"Be": 3.63, "In": 3.63}, "method": "Learned potentials made this structure. NEP89 quenched the two films, and PET-MAD relaxed them, and then, with every mass set to 25 u, melted the middle of the stack at 5000 K, held it at 3200 K for 4.5 ps, cooled it to 1400 K in 9 ps and then to 100 K, and relaxed it. r²SCAN at 500 eV (PAW, Γ point, dipole correction) then relaxed it for up to 12 steps, towards 0.12 eV/Å. Atoms tagged 0 stayed where the potentials put them, and those tagged 2 moved as one body. The undoped stacks' and crystalline oxides' values were calculated beforehand in the DFT code, with the same PAW files. A threshold shift is the vacuum step of a blank, which is the same stack with a layer of HfO₂, less this stack's.", "check_against_measurements": "This method missed its check: for six elements, differences between mean shifts were 0.32 V off, where 0.25 was allowed and predicting no change gives 0.44. That supports a large change's direction, and not its size. The other quantities are unchecked. No measured shift was compared for Be. No measured shift was compared for In.", "limits": "There is no silicon channel, gate metal or fixed charge, and the layer was put at the interface by hand. The potentials have no explicit long-range electrostatics. PET-MAD's energies favour large dipoles more than r²SCAN's do, so it probably exaggerates differences between layers. The slab's free faces can set its gap. The melt's height is fixed by an assumed volume for each oxide, which the added thickness mostly repeats.", "note": "This is one small glass. Its step scatters from glass to glass by 0.6 to 1.2 V, depending on the layer, so only the mean of many is a prediction. A state's shares are as the DFT code divides it among the atoms, and another division would give other shares.", "zero_of_the_shifts": "The blank only adds HfO₂ to HfO₂, which should shift nothing, yet its vacuum step lies 0.26 ± 0.05 V from that of the stack with no layer, for an unknown cause. So the zero of these shifts is unsure by about that much, and those from the blank were mostly more negative than the measured ones. This layer's mean shift is negative from the blank and positive from the stack with no layer, so the calculation doesn't show which way it moves a threshold.", "threshold_shift_of_all_cells_V": {"mean": -0.078, "standard_error": 0.077, "cells": 125, "mean_from_the_stack_with_no_layer": 0.182}, "r2SCAN": {"vacuum_step_hafnia_less_silica_eV": -0.188, "slab_gap_eV": 2.662, "highest_filled_state_shares": {"O": 0.94, "Si": 0.0, "Hf": 0.05, "Be": 0.0, "In": 0.0}, "lowest_empty_state_shares": {"O": 0.51, "Si": 0.06, "Hf": 0.0, "Be": 0.0, "In": 0.42}, "threshold_shift_V": -1.371, "largest_force_left_eV_per_angstrom": 0.079, "dopants": {"Be": {"effective_coordination_number": 2.96, "oxygen_bond_angstrom": 1.528, "share_of_its_oxygens_on_Si": 0.55, "share_of_its_oxygens_on_Hf": 0.64}, "In": {"effective_coordination_number": 4.46, "oxygen_bond_angstrom": 2.099, "share_of_its_oxygens_on_Si": 0.33, "share_of_its_oxygens_on_Hf": 0.72}}, "Si_O_Si_bridges": 42, "oxygens_on_one_Si": 12, "O_O_bonds": 0}, "structure_from_the_learned_potentials": {"cell_angstrom": [10.5, 10.5, 28.0], "elements": "O O Si O O O O Si Si O O Si O O O Si O O Si Si Si O O Si O O O Si O O Si Si O O O O O Si Si O O O Si Si O O Si O O Si O O O O O O O O O Si O Si Si O O O O Si Si O O Si O Hf O Hf O Hf Hf O O Hf Hf O O O O Hf O O O O O O O Hf O Hf O Hf O Hf O O Hf O O Hf O O O Hf O Hf O O O O O Hf O O O Hf O O O O Hf Hf O Hf Hf Hf O O O Hf O O O O O Hf O O Be O O O O O O Be Be In In O O In Be In", "tags": "011101000101001110010010000011001100010010101110111010100001101011110111112211121121222211222112111112122111222222221111121112121221121222211222111111111111111111", "positions_angstrom": [[2.293, 9.936, 7.18], [9.335, 0.903, 11.714], [5.55, 7.237, 11.628], [2.561, 5.777, 10.429], [10.026, 10.475, 7.385], [9.048, 8.926, 11.049], [7.614, 9.796, 6.076], [3.198, 8.731, 6.585], [0.568, 2.601, 8.653], [3.726, 1.704, 12.567], [9.346, 1.275, 5.288], [3.969, 3.264, 12.282], [1.461, 1.271, 8.66], [9.196, 4.045, 5.419], [5.46, 3.714, 12.682], [6.664, 6.681, 9.628], [7.828, 9.842, 13.218], [6.15, 9.936, 8.232], [1.002, 10.329, 8.079], [7.042, 3.466, 13.098], [3.392, 6.002, 7.462], [3.493, 7.612, 7.738], [7.499, 4.846, 13.921], [0.441, 7.893, 5.785], [5.853, 1.203, 6.27], [0.282, 7.858, 7.427], [1.754, 5.787, 7.528], [6.083, 5.442, 6.727], [8.231, 6.799, 9.664], [7.074, 0.252, 10.647], [0.398, 6.431, 8.237], [9.341, 2.633, 6.209], [6.01, 5.817, 10.918], [3.772, 3.42, 10.68], [2.081, 8.043, 5.513], [0.166, 2.857, 7.111], [4.703, 9.292, 6.104], [2.955, 4.371, 9.706], [6.062, 10.117, 6.615], [10.09, 9.16, 5.204], [2.986, 0.434, 14.752], [6.029, 2.026, 8.731], [1.045, 4.097, 12.969], [9.2, 10.286, 5.98], [1.129, 9.458, 9.455], [1.55, 3.733, 9.244], [2.809, 8.185, 12.786], [9.614, 5.577, 7.641], [4.011, 7.422, 12.059], [3.801, 0.335, 13.39], [9.836, 2.594, 9.747], [6.267, 6.156, 8.17], [2.682, 4.034, 12.974], [4.55, 5.86, 6.26], [4.509, 0.413, 10.104], [10.116, 6.56, 5.273], [7.469, 5.895, 5.954], [5.995, 3.833, 6.731], [8.076, 2.392, 7.188], [5.976, 0.517, 9.469], [4.829, 6.224, 14.868], [9.087, 5.544, 6.065], [9.474, 2.455, 11.363], [3.85, 4.76, 8.431], [1.513, 7.752, 11.915], [0.534, 5.386, 12.108], [2.819, 9.816, 12.388], [1.249, 6.398, 11.11], [6.465, 2.39, 7.213], [8.137, 3.279, 11.852], [0.246, 6.77, 9.838], [8.276, 10.179, 11.653], [2.712, 8.071, 14.37], [8.332, 3.126, 18.602], [4.77, 0.449, 20.787], [8.262, 1.711, 22.366], [1.371, 10.403, 17.397], [1.184, 5.46, 18.511], [4.673, 4.064, 18.369], [6.508, 2.862, 22.794], [4.675, 5.901, 17.67], [8.648, 9.219, 15.198], [10.008, 4.297, 21.263], [9.702, 1.617, 18.63], [4.77, 5.699, 20.781], [10.015, 0.42, 22.74], [1.259, 0.454, 20.782], [4.764, 6.958, 22.363], [9.961, 4.317, 19.164], [8.216, 3.281, 16.654], [10.018, 8.112, 22.793], [8.266, 8.427, 20.979], [4.767, 8.426, 20.974], [4.552, 8.32, 16.974], [6.94, 1.558, 18.582], [4.763, 1.711, 22.366], [7.548, 5.992, 16.655], [4.699, 7.629, 18.889], [6.593, 7.136, 19.122], [6.756, 6.649, 14.786], [8.175, 0.345, 16.432], [1.26, 1.712, 22.364], [0.509, 4.3, 14.483], [1.259, 3.178, 20.973], [1.262, 6.962, 22.359], [2.398, 5.094, 16.555], [8.47, 8.567, 17.348], [1.685, 9.672, 15.574], [6.519, 0.421, 22.737], [4.762, 3.173, 20.971], [3.012, 5.669, 22.725], [10.015, 9.549, 21.266], [8.258, 5.704, 20.782], [3.011, 4.292, 21.26], [8.26, 3.177, 20.975], [1.254, 5.702, 20.779], [7.118, 2.21, 14.065], [2.791, 4.308, 19.177], [6.421, 7.648, 12.913], [3.477, 6.738, 16.149], [2.632, 6.988, 18.81], [3.012, 8.109, 22.791], [6.565, 4.161, 19.159], [4.969, 0.714, 18.552], [10.083, 9.6, 19.215], [6.513, 5.669, 22.739], [8.737, 7.281, 14.747], [6.512, 8.111, 22.796], [1.327, 8.603, 18.549], [6.518, 9.544, 21.268], [8.27, 0.454, 20.784], [8.32, 10.399, 18.424], [8.306, 6.842, 18.301], [6.511, 4.296, 21.265], [5.334, 0.232, 16.647], [10.01, 2.863, 22.793], [3.012, 0.42, 22.733], [8.264, 6.959, 22.367], [3.011, 2.861, 22.791], [5.175, 10.102, 13.394], [10.413, 7.051, 18.73], [1.265, 8.429, 20.969], [10.009, 5.67, 22.735], [3.016, 9.545, 21.266], [6.506, 8.733, 15.181], [5.89, 8.05, 10.228], [1.112, 4.796, 15.829], [10.474, 9.786, 14.749], [0.317, 2.872, 12.218], [1.692, 7.955, 16.642], [3.264, 9.445, 19.171], [6.33, 9.668, 19.124], [5.124, 2.861, 16.964], [9.189, 7.713, 10.274], [6.386, 9.211, 13.563], [2.72, 10.247, 10.326], [1.279, 1.431, 18.847], [3.3, 1.79, 18.724], [0.001, 5.153, 16.791], [8.977, 4.836, 15.476], [5.482, 9.295, 16.214], [6.698, 1.847, 16.021]]}, "structure_after_r2SCAN": {"cell_angstrom": [10.5, 10.5, 28.0], "elements": "O O Si O O O O Si Si O O Si O O O Si O O Si Si Si O O Si O O O Si O O Si Si O O O O O Si Si O O O Si Si O O Si O O Si O O O O O O O O O Si O Si Si O O O O Si Si O O Si O Hf O Hf O Hf Hf O O Hf Hf O O O O Hf O O O O O O O Hf O Hf O Hf O Hf O O Hf O O Hf O O O Hf O Hf O O O O O Hf O O O Hf O O O O Hf Hf O Hf Hf Hf O O O Hf O O O O O Hf O O Be O O O O O O Be Be In In O O In Be In", "tags": "011101000101001110010010000011001100010010101110111010100001101011110111112211121121222211222112111112122111222222221111121112121221121222211222111111111111111111", "positions_angstrom": [[2.293, 9.936, 7.18], [9.352, 0.81, 11.648], [5.533, 7.185, 11.576], [2.58, 5.738, 10.443], [10.026, 10.475, 7.385], [8.995, 8.873, 10.851], [7.614, 9.796, 6.076], [3.198, 8.731, 6.585], [0.568, 2.601, 8.653], [3.801, 1.604, 12.488], [9.346, 1.275, 5.288], [3.997, 3.167, 12.204], [1.461, 1.271, 8.66], [9.196, 4.045, 5.419], [5.479, 3.644, 12.564], [6.679, 6.547, 9.663], [7.865, 9.692, 13.109], [6.15, 9.936, 8.232], [1.002, 10.329, 8.079], [7.044, 3.376, 13.016], [3.392, 6.002, 7.462], [3.493, 7.612, 7.738], [7.461, 4.734, 13.865], [0.441, 7.893, 5.785], [5.853, 1.203, 6.27], [0.282, 7.858, 7.427], [1.754, 5.787, 7.528], [6.083, 5.442, 6.727], [8.246, 6.483, 9.83], [7.057, 0.254, 10.631], [0.398, 6.431, 8.237], [9.341, 2.633, 6.209], [5.854, 5.729, 10.861], [3.743, 3.314, 10.607], [2.081, 8.043, 5.513], [0.166, 2.857, 7.111], [4.703, 9.292, 6.104], [2.954, 4.344, 9.695], [6.062, 10.117, 6.615], [10.09, 9.16, 5.204], [3.074, 0.403, 14.717], [6.029, 2.026, 8.731], [1.078, 3.983, 12.909], [9.2, 10.286, 5.98], [1.13, 9.458, 9.45], [1.532, 3.75, 9.224], [2.818, 8.161, 12.72], [9.614, 5.577, 7.641], [3.991, 7.473, 11.892], [3.871, 0.256, 13.354], [9.835, 2.545, 9.719], [6.267, 6.156, 8.17], [2.711, 3.928, 12.899], [4.55, 5.86, 6.26], [4.488, 0.373, 10.043], [10.116, 6.56, 5.273], [7.469, 5.895, 5.954], [5.995, 3.833, 6.731], [8.076, 2.392, 7.188], [5.965, 0.515, 9.46], [4.807, 6.095, 14.761], [9.087, 5.544, 6.065], [9.485, 2.367, 11.33], [3.85, 4.76, 8.431], [1.48, 7.675, 11.947], [0.542, 5.272, 12.055], [2.793, 9.795, 12.372], [1.251, 6.334, 11.112], [6.465, 2.39, 7.213], [8.167, 3.215, 11.794], [0.26, 6.731, 9.836], [8.272, 10.101, 11.564], [2.823, 8.024, 14.3], [8.518, 3.077, 18.408], [4.956, 0.418, 20.62], [8.448, 1.68, 22.199], [1.498, 10.335, 17.254], [1.329, 5.419, 18.373], [4.85, 4.019, 18.277], [6.694, 2.831, 22.628], [4.844, 5.827, 17.534], [8.754, 9.026, 15.1], [10.194, 4.266, 21.097], [9.878, 1.569, 18.426], [4.955, 5.668, 20.615], [10.201, 0.389, 22.574], [1.445, 0.423, 20.616], [4.95, 6.927, 22.196], [10.126, 4.272, 18.998], [8.406, 3.243, 16.453], [10.204, 8.081, 22.626], [8.451, 8.396, 20.813], [4.953, 8.395, 20.808], [4.679, 8.248, 16.835], [7.182, 1.496, 18.406], [4.949, 1.68, 22.199], [7.604, 5.92, 16.583], [4.89, 7.593, 18.749], [6.781, 7.112, 18.997], [6.714, 6.508, 14.762], [8.343, 0.227, 16.256], [1.446, 1.68, 22.198], [0.569, 4.188, 14.424], [1.445, 3.147, 20.807], [1.447, 6.931, 22.193], [2.475, 4.993, 16.437], [8.673, 8.449, 17.202], [1.752, 9.592, 15.446], [6.705, 0.39, 22.571], [4.948, 3.142, 20.804], [3.198, 5.638, 22.559], [10.201, 9.518, 21.1], [8.444, 5.673, 20.616], [3.197, 4.261, 21.094], [8.446, 3.146, 20.809], [1.44, 5.671, 20.613], [7.073, 2.067, 13.908], [2.966, 4.28, 19.028], [6.402, 7.505, 12.877], [3.524, 6.673, 16.118], [2.81, 6.926, 18.551], [3.198, 8.078, 22.625], [6.769, 4.131, 18.999], [5.158, 0.729, 18.368], [10.249, 9.561, 19.056], [6.699, 5.638, 22.572], [8.792, 7.07, 14.588], [6.698, 8.08, 22.63], [1.482, 8.56, 18.421], [6.704, 9.513, 21.102], [8.456, 0.422, 20.618], [8.501, 10.324, 18.261], [8.484, 6.729, 18.209], [6.697, 4.265, 21.099], [5.505, 0.155, 16.49], [10.196, 2.832, 22.626], [3.198, 0.389, 22.567], [8.45, 6.928, 22.2], [3.197, 2.83, 22.624], [5.194, 9.935, 13.316], [10.583, 7.008, 18.667], [1.45, 8.398, 20.802], [10.195, 5.639, 22.569], [3.201, 9.514, 21.1], [6.616, 8.604, 15.093], [6.039, 7.986, 10.224], [1.164, 4.742, 15.748], [10.558, 9.612, 14.582], [0.355, 2.752, 12.162], [1.75, 7.879, 16.507], [3.422, 9.371, 19.018], [6.493, 9.634, 18.946], [5.328, 2.682, 16.986], [9.14, 7.548, 10.294], [6.439, 9.068, 13.497], [2.668, 10.336, 10.353], [1.445, 1.396, 18.679], [3.456, 1.748, 18.596], [0.075, 5.246, 16.665], [9.073, 4.909, 15.313], [5.598, 9.218, 16.088], [6.904, 1.762, 15.9]]}, "run_times": ["melt and quench of 2 cells with the learned potential PET-MAD, 64 runs (162 atoms): 2,107 to 5,176 s each on 4 vCPUs (AMD EPYC, Intel Xeon).", "r²SCAN relaxation, 128 runs (162 atoms): 114 to 849 s each on 16 vCPUs (AMD EPYC, Intel Xeon).", "HSE06 single point, 4 runs (162 atoms): 663 to 802 s each on 16 vCPUs (Intel Xeon)."]}